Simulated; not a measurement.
{"property": "hyperfine couplings of a paramagnetic defect, as ESR and ENDOR would see them", "host": "hafnon, HfSiO₄", "formula": "HfSiO4", "defect": "La on a site of Hf next to Ti on a site of Hf", "symbol": "La_Hf–Ti_Hf", "charge": 2, "spin_S": "3/2", "method": "Every coupling is calculated by DFT, and not measured, in the plane-wave PAW program VASP 6.6.1 (a patched build), with the tensors as in Szász, Hornos, Marsman and Gali (Phys. Rev. B 88, 075202). Each is under its method's name: the screened hybrid HSE06; DD-PBE0, an unscreened hybrid with a share of 1/ε∞ = 0.269 of exact exchange (with ε∞ from r²SCAN in our DFT code); the meta-GGA r²SCAN; or the GGA PBEsol. With less exact exchange a trapped carrier tends to spread further. The cell has 180 sites, on r²SCAN's lattice from our DFT code, with the Γ point alone, a cutoff of 400 eV and the PAW files Hf_sv, La_GW, O, Si_GW and Ti_sv. The starting structure and the spin came from an earlier search over sites, shapes and spins, in r²SCAN and HSE06 in our DFT code. HSE06 relaxed it at that spin, aiming at forces under 0.05 eV/Å. Each method was then made self-consistent at that one structure and spin, from HSE06's orbitals. The contact term includes VASP's perturbative term for the core's polarisation at O and Ti, which VASP finds with a GGA's potential in every method. It leaves out the frozen core's polarisation at Hf, La and Si. No quadrupole coupling is given for La and Hf, as the field gradient there depends too much on the PAW file or on spin–orbit coupling. No zero-field splitting is given, since this method can't give one for spins on heavier atoms or on separate anions. The calculation is scalar-relativistic, with no spin–orbit coupling, and so has no g shift and no orbital term. It has no vibrations either. Nuclear spins, moments and abundances are from EasySpin's table, after Stone (IAEA INDC(NDS)-0658 and 0650).", "lab_check": "For nuclei other than transition-metal guests' own, the method passed its check against 73 measured couplings of 45 centres: HSE06's median error in a coupling's size was 7%, with 65 within 30%. DD-PBE0's was 7%, r²SCAN's 10% and PBEsol's 19%. HSE06's median error in 16 measured quadrupole couplings' sizes was 8%, and 58 of 71 centres had the point group of their source's model. Signs weren't checked, and many of the measured values were read from abstracts or from others' tables. Another 8 measured centres have no finished calculation.", "known_error": "In tests in HSE06 on a few centres, the largest coupling of the atom with the most spin changed by up to 7% in a cell twice as large (5 centres, in SiC, AlN, Si₃N₄ and HfO₂), by up to 3% with a higher cutoff and finer grids (9 centres), and by under 1% when relaxed further (10). In the first two of those tests, weaker couplings changed by up to 11% and 6%. All of those were at the Γ point. For five more centres in smaller cells of InGaZnO₄, In₂O₃ and ZnO, three of them at a mean-value point, the higher cutoff and finer grids changed none by over 4%. In narrower gaps the spin reaches further, and the errors are larger: for Se⁺ in Si, in PBEsol, 512 sites on a mesh changed the nearest Si's coupling by about 20%, and a weaker one by over a factor of two. Each PAW file was tested on a few small radicals or free ions, against all-electron X2C in PySCF in the same functional, with the coupling's operator by our own code. Each isotope below has VASP's error in a for the worst test with s-like spin, and for the worst with pure p or d spin, whose a comes from polarisation alone, where there was such a test. Those errors are percentages of the all-electron HSE06 value, and a positive one lies on the side away from zero. With p or d spin, much of r²SCAN's and PBEsol's difference from HSE06 in a is this error in the core's treatment, so b and the atoms' spins compare the functionals more fairly. The field gradients weren't tested in that way. Quadrupole couplings of B, Zn, Ga, Ge and In may be somewhat off. Searching 61 defects again, with three times the random moves, found a lower state at 7 of their 183 stable charges (4%).", "definitions": "Couplings are for H = S·A·I, with the state's whole spin S, and include the sign of the isotope's magnetic moment. The isotropic part a is the contact term. The axial part b is half of the dipolar principal value of largest size, so an axial tensor has a + 2b along its axis and a − b across it. At g = 2, 28.0 MHz splits a line by 1 mT. Vzz is the electric field gradient's principal value of largest size, and η is |Vxx − Vyy|/|Vzz|. In the methods other than HSE06, b and Vzz are from the principal values whose axes lie nearest to HSE06's. An atom's spin is the net spin, in electrons, of all the space that is nearer to it than to any other atom, so a vacancy's is shared among its neighbours. The parts by angular momentum are those within its PAW sphere, which misses much of a diffuse orbital and can take in some of a neighbour's. Places are in Å from the defect's middle. They and the axes are in the Cartesian frame of the primitive cell below. A small v is a vacancy.", "structure_in_HSE06": {"in_words": "One La lies on an 8-fold site of Hf, with 8 O at 2.31 to 2.54 Å. One Ti lies on an 8-fold site of Hf, with 7 O at 1.92 to 2.12 Å. Those two atoms are 3.62 Å apart.", "atoms_as_element_x_y_z_spin": ["La 1.58 -0.03 -0.88 0.01", "Ti -1.58 0.03 0.88 -0.02", "O 0.31 -0.03 1.23 0.00", "O -1.60 1.92 0.24 0.01", "O -1.68 1.12 2.56 0.00", "O -3.60 -0.05 0.97 0.01", "O -0.94 -0.22 -1.08 0.40", "O -1.65 -1.29 2.50 0.01", "O -1.64 -1.91 0.01 0.58", "O 1.65 -2.30 -0.50 0.00", "O 3.87 -0.06 -1.25 0.00", "O 2.88 -0.05 1.17 0.00", "O 1.63 1.19 -2.98 0.00", "O 1.70 2.38 -0.56 0.08", "O 1.63 -1.36 -2.93 0.00", "Si -1.63 -0.11 3.64 0.00", "O -3.24 0.24 -1.74 0.51", "O 1.43 4.75 -0.08 0.54", "O -4.91 1.12 -2.81 0.42", "O 0.51 6.46 1.04 0.36"]}, "spin_on_all_atoms_by_element": {"HSE06": {"Hf": -0.04, "La": 0.01, "O": 3.08, "Si": -0.03, "Ti": -0.02}, "DD-PBE0": {"Hf": -0.04, "La": 0.01, "O": 3.08, "Si": -0.03, "Ti": -0.02}, "r²SCAN": {"Hf": -0.04, "La": 0.01, "O": 3.08, "Si": -0.03, "Ti": -0.02}, "PBEsol": {"Hf": -0.02, "La": 0.01, "O": 3.04, "Si": -0.01, "Ti": -0.02}}, "isotopes": {"¹³⁹La": {"I": "7/2", "γ/2π_MHz/T": 6.061, "Q_barn": 0.2, "natural_abundance_percent": 99.91, "tests_on_radicals": {"with pure d spin": "none", "with s-like spin": {"all_electron_a_in_HSE06_MHz": 2920, "VASP's_error_percent": {"HSE06": -8, "r²SCAN": -11, "PBEsol": -17}}, "VASP's_error_in_b_in_HSE06_percent": -2}}, "⁴⁷Ti": {"I": "5/2", "γ/2π_MHz/T": -2.404, "Q_barn": 0.302, "natural_abundance_percent": 7.44, "tests_on_radicals": {"with pure d spin": {"all_electron_a_in_HSE06_MHz": 54.8, "VASP's_error_percent": {"HSE06": 21, "r²SCAN": -7}}, "with s-like spin": {"all_electron_a_in_HSE06_MHz": -40.1, "VASP's_error_percent": {"HSE06": -18, "r²SCAN": 28, "PBEsol": -20}}, "VASP's_error_in_b_in_HSE06_percent": 6}}, "¹⁷O": {"I": "5/2", "γ/2π_MHz/T": -5.774, "Q_barn": -0.0256, "natural_abundance_percent": 0.038, "tests_on_radicals": {"with s-like spin": {"all_electron_a_in_HSE06_MHz": -275, "VASP's_error_percent": {"HSE06": 3, "r²SCAN": 15, "PBEsol": 6}}, "with pure p spin": {"all_electron_a_in_HSE06_MHz": -58.8, "VASP's_error_percent": {"HSE06": 5, "r²SCAN": 69, "PBEsol": 19}}, "VASP's_error_in_b_in_HSE06_percent": 2}}, "²⁹Si": {"I": "1/2", "γ/2π_MHz/T": -8.465, "natural_abundance_percent": 4.6832, "tests_on_radicals": {"with s-like spin": {"all_electron_a_in_HSE06_MHz": -416, "VASP's_error_percent": {"HSE06": 1, "r²SCAN": -5, "PBEsol": 2}}, "with pure p spin": {"all_electron_a_in_HSE06_MHz": -145, "VASP's_error_percent": {"HSE06": 3, "r²SCAN": -15, "PBEsol": 8}}, "VASP's_error_in_b_in_HSE06_percent": -1}}, "¹⁷⁷Hf": {"I": "7/2", "γ/2π_MHz/T": 1.728, "Q_barn": 3.37, "natural_abundance_percent": 18.6, "tests_on_radicals": {"with pure d spin": "none", "with s-like spin": {"all_electron_a_in_HSE06_MHz": 511, "VASP's_error_percent": {"HSE06": 10, "r²SCAN": 10, "PBEsol": 12}}, "VASP's_error_in_b_in_HSE06_percent": -7}}}, "about_the_shells": "No symmetry was imposed on the runs. The approximate point group has those of the crystal's operations that keep the nearby atoms within 0.07 Å (0.2 Å in a flexible network, if its bonds match), and the main spins and their couplings within 15%, in HSE06 or on a mesh if one was run. Spins and tensors are averaged over it, since the supercell and its k-point often have less symmetry than the defect. Where they split like nuclei by more than that, the group found is too low. A shell is the nuclei of one element that lie about as far from the defect's middle and whose principal values match within about 5% of the largest, by symmetry or by chance. Its values are their mean, and its place, neighbours and axis are those of one of them. Only the defect's own atoms, those with the most spin and the most strongly coupled are given, and none that lies nearly as close to the defect's image in the next cell. The values are for one frozen structure, whose spin can be gathered on fewer atoms than ESR finds. A real centre that hops or tunnels between like distortions shows their average, and one on another of the host's sites may differ.", "approximate_point_group": "C1", "shells": [{"nucleus": "¹³⁹La", "count": 1, "role": "the defect's own", "place_Å": "1.58 -0.03 -0.88", "from_the_nearest_atom_with_the_most_spin_Å": 3.83, "neighbours": "8 O at 2.31 to 2.54 Å", "spin_on_each_atom": {"HSE06": 0.006, "DD-PBE0": 0.005, "r²SCAN": 0.008, "PBEsol": 0.011}, "spin_in_its_sphere_in_HSE06": {"s": 0.001, "p": 0.005, "f": 0.001}, "isotropic_a_MHz": {"HSE06": 3.95, "DD-PBE0": 4.05, "r²SCAN": 6.58, "PBEsol": 1.22}, "axial_b_MHz": {"HSE06": -2.08, "DD-PBE0": -1.96, "r²SCAN": -3.15, "PBEsol": -4.08}, "principal_values_in_HSE06_MHz": [7.36, 4.71, -0.21], "axis_of_b_in_HSE06": "-0.19 -0.11 0.98"}, {"nucleus": "⁴⁷Ti", "count": 1, "role": "the defect's own", "place_Å": "-1.58 0.03 0.88", "from_the_nearest_atom_with_the_most_spin_Å": 2.12, "neighbours": "7 O at 1.92 to 2.12 Å", "spin_on_each_atom": {"HSE06": -0.022, "DD-PBE0": -0.022, "r²SCAN": -0.021, "PBEsol": -0.018}, "spin_in_its_sphere_in_HSE06": {"s": -0.001, "p": -0.002, "d": -0.019}, "isotropic_a_MHz": {"HSE06": 1.35, "DD-PBE0": 1.39, "r²SCAN": 1.62, "PBEsol": 0.9}, "core's_part_of_a_in_HSE06_MHz": -0.32, "axial_b_MHz": {"HSE06": 0.05, "DD-PBE0": 0.06, "r²SCAN": 0.06, "PBEsol": 0.03}, "principal_values_in_HSE06_MHz": [1.46, 1.33, 1.27], "axis_of_b_in_HSE06": "-0.23 0.38 0.90", "quadrupole_coupling_eQVzz/h_MHz": {"HSE06": -15.6, "DD-PBE0": -15.7, "r²SCAN": -16.1, "PBEsol": -15.2}, "η_in_HSE06": 0.22}, {"nucleus": "¹⁷O", "count": 1, "role": "the one with the most spin in HSE06", "place_Å": "-1.64 -1.91 0.01", "neighbours": "1 Si at 1.69 Å, 1 Ti at 2.12 Å and 1 Hf at 2.68 Å", "spin_on_each_atom": {"HSE06": 0.577, "DD-PBE0": 0.585, "r²SCAN": 0.53, "PBEsol": 0.46}, "spin_in_its_sphere_in_HSE06": {"s": 0.013, "p": 0.488}, "isotropic_a_MHz": {"HSE06": -25.0, "DD-PBE0": -25.4, "r²SCAN": -33.1, "PBEsol": -16.1}, "core's_part_of_a_in_HSE06_MHz": 26.3, "axial_b_MHz": {"HSE06": -30.9, "DD-PBE0": -31.4, "r²SCAN": -28.5, "PBEsol": -24.0}, "principal_values_in_HSE06_MHz": [-86.8, 5.98, 5.83], "axis_of_b_in_HSE06": "-0.40 -0.62 0.68", "quadrupole_coupling_eQVzz/h_MHz": {"HSE06": -9.17, "DD-PBE0": -9.36, "r²SCAN": -8.04, "PBEsol": -6.5}, "η_in_HSE06": 0.94}, {"nucleus": "¹⁷O", "count": 1, "place_Å": "-3.24 0.24 -1.74", "from_the_nearest_atom_with_the_most_spin_Å": 3.2, "neighbours": "1 Si at 1.63 Å and 1 Hf at 2.05 Å", "spin_on_each_atom": {"HSE06": 0.507, "DD-PBE0": 0.513, "r²SCAN": 0.478, "PBEsol": 0.443}, "spin_in_its_sphere_in_HSE06": {"s": 0.013, "p": 0.438}, "isotropic_a_MHz": {"HSE06": -25.0, "DD-PBE0": -25.5, "r²SCAN": -31.3, "PBEsol": -15.9}, "core's_part_of_a_in_HSE06_MHz": 23.6, "axial_b_MHz": {"HSE06": -28.0, "DD-PBE0": -28.3, "r²SCAN": -26.3, "PBEsol": -23.1}, "principal_values_in_HSE06_MHz": [-81.0, 3.34, 2.73], "axis_of_b_in_HSE06": "0.57 -0.41 0.72", "quadrupole_coupling_eQVzz/h_MHz": {"HSE06": -7.8, "DD-PBE0": -7.95, "r²SCAN": -6.94, "PBEsol": -5.86}, "η_in_HSE06": 0.87}, {"nucleus": "¹⁷O", "count": 1, "place_Å": "1.43 4.75 -0.08", "from_the_nearest_atom_with_the_most_spin_Å": 7.33, "neighbours": "1 Si at 1.65 Å and 1 Hf at 2.08 Å", "spin_on_each_atom": {"HSE06": 0.543, "DD-PBE0": 0.553, "r²SCAN": 0.485, "PBEsol": 0.423}, "spin_in_its_sphere_in_HSE06": {"s": 0.011, "p": 0.465}, "isotropic_a_MHz": {"HSE06": -19.6, "DD-PBE0": -20.1, "r²SCAN": -26.6, "PBEsol": -11.2}, "core's_part_of_a_in_HSE06_MHz": 25.1, "axial_b_MHz": {"HSE06": -29.7, "DD-PBE0": -30.2, "r²SCAN": -26.6, "PBEsol": -22.5}, "principal_values_in_HSE06_MHz": [-78.9, 10.2, 9.85], "axis_of_b_in_HSE06": "-0.41 0.58 0.70", "quadrupole_coupling_eQVzz/h_MHz": {"HSE06": -8.96, "DD-PBE0": -9.19, "r²SCAN": -7.59, "PBEsol": -6.18}, "η_in_HSE06": 0.81}, {"nucleus": "¹⁷O", "count": 1, "place_Å": "-4.91 1.12 -2.81", "from_the_nearest_atom_with_the_most_spin_Å": 5.27, "neighbours": "1 Si at 1.66 Å and 2 Hf at 2.19 to 2.31 Å", "spin_on_each_atom": {"HSE06": 0.425, "DD-PBE0": 0.426, "r²SCAN": 0.406, "PBEsol": 0.38}, "spin_in_its_sphere_in_HSE06": {"s": 0.011, "p": 0.366}, "isotropic_a_MHz": {"HSE06": -21.1, "DD-PBE0": -21.5, "r²SCAN": -26.3, "PBEsol": -13.7}, "core's_part_of_a_in_HSE06_MHz": 19.9, "axial_b_MHz": {"HSE06": -23.6, "DD-PBE0": -23.7, "r²SCAN": -22.5, "PBEsol": -20.4}, "principal_values_in_HSE06_MHz": [-68.3, 2.78, 2.23], "axis_of_b_in_HSE06": "0.86 -0.30 0.41", "quadrupole_coupling_eQVzz/h_MHz": {"HSE06": -5.29, "DD-PBE0": -5.33, "r²SCAN": -4.8, "PBEsol": -4.13}, "η_in_HSE06": 0.89}, {"nucleus": "²⁹Si", "count": 1, "place_Å": "-1.81 -0.06 -2.47", "from_the_nearest_atom_with_the_most_spin_Å": 3.09, "neighbours": "4 O at 1.60 to 1.65 Å", "spin_on_each_atom": {"HSE06": -0.002, "DD-PBE0": -0.002, "r²SCAN": -0.004, "PBEsol": 0.001}, "spin_in_its_sphere_in_HSE06": {"s": -0.004, "p": -0.007, "d": 0.006}, "isotropic_a_MHz": {"HSE06": 10.9, "DD-PBE0": 11.0, "r²SCAN": 11.6, "PBEsol": 9.03}, "axial_b_MHz": {"HSE06": 0.33, "DD-PBE0": 0.33, "r²SCAN": 0.29, "PBEsol": 0.32}, "principal_values_in_HSE06_MHz": [11.6, 10.9, 10.3]}, {"nucleus": "¹⁷⁷Hf", "count": 1, "place_Å": "1.70 6.65 -0.90", "from_the_nearest_atom_with_the_most_spin_Å": 9.23, "neighbours": "8 O at 2.04 to 2.31 Å", "spin_on_each_atom": {"HSE06": -0.013, "DD-PBE0": -0.013, "r²SCAN": -0.011, "PBEsol": -0.009}, "spin_in_its_sphere_in_HSE06": {"s": -0.001, "p": -0.001, "d": -0.013}, "isotropic_a_MHz": {"HSE06": -6.0, "DD-PBE0": -6.14, "r²SCAN": -5.37, "PBEsol": -4.21}, "axial_b_MHz": {"HSE06": -0.2, "DD-PBE0": -0.21, "r²SCAN": -0.18, "PBEsol": -0.15}, "principal_values_in_HSE06_MHz": [-6.41, -5.96, -5.62]}], "agreement_between_methods": {"about": "Each is against HSE06. The overlap is 1 − Σ|s − s′|/Σ(|s| + |s′|) over all atoms, and is 1 where their spins are the same. The counts and the mean are over the shells above that have a principal value of 5 MHz or more in HSE06, and the mean is of the changes' sizes, in the principal value whose axis lies nearest to that of HSE06's largest. DD-PBE0 has nearly HSE06's share of exact exchange in this host, so their agreement is little test.", "DD-PBE0": {"overlap_of_the_atoms'_spins": 0.99, "shells_with_the_same_sign_of_a": "7 of 7", "same_strongest_shell": true, "mean_change_in_the_largest_principal_value_percent": 2}, "r²SCAN": {"overlap_of_the_atoms'_spins": 0.95, "shells_with_the_same_sign_of_a": "7 of 7", "same_strongest_shell": true, "mean_change_in_the_largest_principal_value_percent": 13}, "PBEsol": {"overlap_of_the_atoms'_spins": 0.88, "shells_with_the_same_sign_of_a": "7 of 7", "same_strongest_shell": true, "mean_change_in_the_largest_principal_value_percent": 23}}, "host_crystal": {"space_group": "I4_1/amd", "primitive_cell_Å": ["3.2906 3.2906 2.9854", "-3.2906 -3.2906 2.9854", "3.2906 -3.2906 -2.9854"], "supercell_matrix": [[3, 1, 1], [-1, 0, 2], [-2, -3, -2]], "nearest_image_Å": 13.7}, "run_times": ["a rough start in PBEsol or PBEsol+U, an HSE06 relaxation, and the couplings in HSE06 and then in the three other methods, in VASP (180 atoms): 24,263 s on 16 vCPUs (AMD EPYC)."]}